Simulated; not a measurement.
{"formula": "SrMgSi", "space_group": "P6_3/mmc", "property": "Bader charges", "method": {"name": "r²SCAN, with Bader's analysis of the density", "program": "our DFT code", "known_error": "In our tests on over 100 crystals, our DFT code's and VASP's mean charges of an element differed by 0.01 e in the median, and by about 0.3 e at most, in perchlorates, where our DFT code's match a calculation with all the electrons."}, "notes": ["A Bader charge is not an oxidation state: in a salt it's usually smaller, and in an alloy it also counts how the atoms share the space.", "Our own script averages the atoms' charges, and gives any maximum of the density on a bond between two like atoms of a non-metal or metalloid to those atoms."], "caution": "The crystal's structure or ground state is in some doubt; see the notes after the results.", "values": {"mean_charges_e": {"Sr": 1.35, "Mg": 1.39, "Si": -2.74}, "mean_basin_volumes_Å3": {"Sr": 21.0, "Mg": 9.3, "Si": 50.1}}, "structure": {"cell": {"a": 4.623, "c": 8.689}, "sites": [["Sr", "2a", 0, 0, 0], ["Mg", "2c", "1/3", "2/3", 0.25], ["Si", "2d", "1/3", "2/3", 0.75]], "relaxed_in": "r²SCAN", "starting_structure": "a calculated one from the Open Quantum Materials Database"}, "ground_state": {"method": "r²SCAN", "program": "our DFT code", "energy_above_hull_meV_per_atom": 74, "magnetic_order": "none"}, "notes_on_the_results": {"notes": ["The remaining notes are on the crystal's structure and ground state.", "The crystal lies 74 meV per atom above another structure of this formula, one built by analogy with a form of BaMgSi, in space group P4/nmm.", "Another structure of this formula, one from the Materials Project in space group Pnma, lies 62 meV per atom below the crystal.", "In r²SCAN, a gap as narrow as this crystal's is often half the real one, or less."]}, "run_times": {"this_property": ["Our DFT code, r²SCAN single point with Bader charges (6 atoms, 320 k-points): 10 s on 4 vCPUs (Intel Xeon)."]}}